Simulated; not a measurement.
{"formula": "V5Mn", "space_group": "Imma", "property": "plasma frequency and Fermi velocity", "method": {"name": "r²SCAN", "program": "The DFT code and BoltzTraP2 26.3.1", "known_error": "In our tests on 28 metals, its plasma frequencies missed the measured ones by 13% in the median and were mostly too high, most of all in the magnets Fe and FeSn, at 1.7 and 2.6 times the measured."}, "notes": ["BoltzTraP2 interpolated the bands from 5888 irreducible k-points. The sums over the Fermi surface are at 300 K, without spin–orbit coupling. The plasma frequency is Drude's, unscreened. All electrons are taken to have one mean free path λ, which isn't calculated. Correlations that make electrons heavier are left out.", "These are the figures of the magnetic order that is given, and can change much with that order.", "The remaining notes are on the crystal's structure and ground state.", "r²SCAN can give a metal moments that are too large, or that the real one lacks, and can choose the wrong order."], "caution": "The crystal's structure or ground state is in some doubt; see the notes after the results.", "values": {"plasma_frequency_eV": 4.53, "rms_fermi_velocity_1e5_m_per_s": 3.11, "resistivity_times_mean_free_path_1e-16_ohm_m2": 8.11, "lowest_plasma_frequency_eV": 2.28, "highest_plasma_frequency_eV": 5.95, "resistivity_times_mean_free_path_along_best_axis_1e-16_ohm_m2": 4.6, "resistivity_times_mean_free_path_along_worst_axis_1e-16_ohm_m2": 31.7}, "structure": {"cell": {"a": 2.964, "b": 4.193, "c": 25.143}, "sites": [["V", "4e", 0, 0.25, 0.0407], ["V", "4e", 0, 0.25, 0.2096], ["V", "4e", 0, 0.25, 0.3749], ["V", "4e", 0, 0.25, 0.5422], ["V", "4e", 0, 0.25, 0.7078], ["Mn", "4e", 0, 0.25, 0.8751]], "relaxed_in": "r²SCAN", "starting_structure": "a calculated one from the Alexandria database"}, "ground_state": {"method": "r²SCAN", "program": "dft", "energy_above_hull_meV_per_atom": 13, "magnetic_order": "antiferromagnetic", "kind_of_order_is_decided_in_this_method": false}, "notes_on_the_results": {"notes": ["The plasma frequency is 5.95 eV along a, 4.57 along b and 2.28 along c, with a root mean square of 4.53. On their own k-mesh, these sums have 1.05 states per eV and atom at the Fermi level.", "The resistivity times λ is 4.60 × 10⁻¹⁶ Ω m² along a, 8.29 along b and 31.7 along c, with a harmonic mean of 8.11.", "The remaining notes are on the crystal's structure and ground state.", "The magnetic order is undecided, since the lowest states are too close to rank with confidence."]}, "run_times": {"this_property": ["r²SCAN single point with band energies, 45 runs (24 atoms, 288 k-points, spin-polarised): from 42 s (bands at 70 k-points) to 5.4 min (bands at 293 k-points) on 16 vCPUs, summing to 86 min.", "BoltzTraP2, band interpolation and Boltzmann transport, 5 runs (24 atoms): from 10 s (58 bands, 70 irreducible k-points) to 47 s (60 bands, 2,160 irreducible k-points) on 4 vCPUs (Intel Xeon), summing to 99 s.", "BoltzTraP2, band interpolation and Boltzmann transport (24 atoms, 60 bands, 5,888 irreducible k-points): 2.5 min on 32 vCPUs (AMD EPYC).", "Together these used 24 vCPU-hours."]}}